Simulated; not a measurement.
{"formula": "Cr6RuSi", "space_group": "Pm-3", "property": "orbital make-up of the electronic states", "method": {"name": "r²SCAN, with Löwdin's projections of the states", "program": "our DFT code", "known_error": "In our tests on 61 crystals, our DFT code and VASP agreed within 0.05 eV on a centre and 1 point on a share nine times in ten, but another choice of orbitals often changes a share by 10 to 60% of itself, and typically moves a centre by 0.1 eV, or by 0.3 for an early metal's d and 0.7 for a metal's p."}, "notes": ["Our DFT code projects the states on free atoms' orbitals, made orthogonal by Löwdin's method, and our own script averages over energy, so counts and shares are approximate.", "A shell's centre is the mean energy of the middle 80% of its filled states, over all its element's atoms, and its marks are the means around their 10% and 90% points. Its count includes its share of the bonds, so a formally empty shell has one too.", "Energies are from the Fermi level, and states are counted down to −12 eV, or −17 for Cr 3d and Si 3p. A shell may have gaps between its marks, so its centre is a mean and needn't be a level. Weight in a distant band can pull a mark far out, and the centre too.", "Densities of states are of both spins, and are converged to about 5%, except beside narrow peaks and in dips. Those at the Fermi level are averaged over about 0.1 eV, so beside a steep edge they take in its tail.", "The rest of the states lies in shells that aren't named, such as most elements' outer s, or in no orbital, as between the atoms. Most metals' empty p shells aren't projected on, so their neighbours' counts and shares take in part of that weight.", "The remaining notes are on the crystal's structure and ground state.", "r²SCAN puts the magnetic metals Cr, Fe and Co too low in energy beside many of their compounds, so one that has been made can seem unstable, most of all where that element is among its competing phases.", "r²SCAN can give a metal moments that are too large, or that the real one lacks, and can choose the wrong order."], "caution": "The crystal's structure or ground state is in some doubt; see the notes after the results.", "structure": {"cell": {"a": 4.648}, "sites": [["Cr", "6f", 0.2579, 0, 0.5], ["Ru", "1a", 0, 0, 0], ["Si", "1b", 0.5, 0.5, 0.5]], "relaxed_in": "r²SCAN", "starting_structure": "a calculated one, made by putting other elements into a structure from the Materials Project or the Crystallography Open Database and relaxing it with the learned potential PET-OMat"}, "values": {"filled_shells": {"Cr 3d": {"electrons_per_atom": 5.1, "centre_eV": -2.39, "lower_mark_eV": -4.4, "upper_mark_eV": -0.7}, "Ru 4d": {"electrons_per_atom": 7.3, "centre_eV": -2.98, "lower_mark_eV": -4.5, "upper_mark_eV": -0.8}, "Si 3p": {"electrons_per_atom": 3.1, "centre_eV": -4.43, "lower_mark_eV": -6.2, "upper_mark_eV": -1.8}}, "states_at_the_fermi_level_per_eV_per_atom": 0.2, "mean_states_per_eV_per_atom_in_ranges_from_the_fermi_level": {"−1.5 to 0 eV": 0.9, "−0.3 to 0 eV": 0.53, "0 to 0.3 eV": 0.6, "0 to 1.5 eV": 0.99}, "shares_at_the_fermi_level_percent": {"Cr 3d": 77, "Ru 4d": 12, "Si 3p": 3, "the rest": 7}, "states_at_the_fermi_level_per_eV_per_atom_of_its_element": {"Cr 3d": 0.2, "Ru 4d": 0.2, "Si 3p": 0.053}}, "ground_state": {"method": "r²SCAN", "program": "our DFT code", "energy_above_hull_meV_per_atom": 209, "magnetic_order": "antiferromagnetic"}, "notes_on_the_results": {"notes": ["Within 1.5 eV of the Fermi level the density of states, per eV and atom and averaged over about 0.1 eV, is highest (1.35) at the upper end of that range. Within 1.5 eV of the Fermi level it is lowest (0.18) at −0.05 eV.", "The remaining notes are on the crystal's structure and ground state.", "In its magnetic order, a distortion strains the crystal by up to 0.5% and shifts atoms by up to 0.03 Å, which is averaged out in the structure that is given."]}, "run_times": {"this_property": ["Our DFT code, r²SCAN single point with density of states (8 atoms, 8×8×8 k-mesh, 14×14×14 k-mesh for the density of states, spin-polarised): 99 s on 16 vCPUs (AMD EPYC)."]}}